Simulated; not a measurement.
{"film": "amorphous In–Zn oxide (In:Zn = 1:1)", "defect": "one H in an oxygen vacancy", "method": "Plane-wave PAW DFT in VASP 6.6.1, with the potentials In_d, Ga_d_GW, Zn, O and H, at 450 eV, in a periodic amorphous cell of about 72 metal atoms, made self-consistent at the one k-point (¼, ¼, ¼). Each run begins with a rough one in PBEsol, which in a charged cell gives a BRMIX warning, as it starts from neutral atoms. Every run is a single point at a structure that r²SCAN relaxed in our DFT code, in a cell that a learned potential had quenched. A defect's structure is a minimum from a search about one site. It needn't be the lowest there, nor its charge the stable one. The cell has one defect for about 100 O, and a uniform background cancels any charge. Its O are matched to the perfect film's by the least movement, which also names any vacant site, and a distance from the defect is from the nearest of that site and its H. r²SCAN and LAK are meta-GGAs, and HSE06 is a screened hybrid. A shift is a core electron's binding energy, as XPS sees it, less its element's mean in the perfect cell. An initial-state shift has no hole, and is that of the depth of r²SCAN's 1s level, for the metals too. A shift with the hole comes from the cost in total energy of taking an electron from one atom's O 1s, In 3d, Ga 2p or Zn 2p shell and out of the cell, while the valence electrons relax, without spin, and the atoms and the other core electrons are held. That cost less the 1s level's depth is set against its mean over eight O, or two atoms of that metal, drawn at random from the perfect cell, and the difference is added to the initial-state shift. A defect's cell is aligned with the perfect one on the levels of the half of the atoms that lie furthest from the defect. The atoms described are any hydroxyl's O, the nearest metal to any H on metal and, where electrons are trapped, the nearby metal or pair of metals whose spheres gain most s electrons in r²SCAN. Beside an H, those must also match the metals that hold the electrons in our DFT code. If that leaves no O or no metal, the most changed one is added, which is that within 4 Å whose 1s level the defect moves most, up or down. In, Ga and Zn count as bonded to O within 2.65, 2.35 and 2.5 Å, and to H within 2.45, 2.2 and 2.25, and H to O within 1.3.", "film's_making": "The film is modelled by 7 cubic, periodic and stoichiometric cells of 162 atoms, with no surface and no hydrogen of their own. A learned potential cooled each from a melt, at 10 K/ps from 1,900 to 700 K, at no pressure. 5 more of this film's cells were dropped for beginning to crystallise. r²SCAN relaxed the cells to zero pressure, though a cube keeps a shear stress of about 1 GPa, and aged them: it put a vacancy (neutral, and +2) or a proton at each O, or a hydride beside each metal atom, relaxed, undid that and relaxed again, and kept any form that was over 0.04 eV lower with no O–O or metal–metal bond. A wider search can still find lower ones. A sputtered or ALD film isn't made so, and its structure may differ.", "known_errors": "An initial-state shift can have the wrong sign beside a defect: in our first 450 or so defects, r²SCAN's hole added 0.4 to 1.0 eV at a hydroxyl, and took 0.3 to 1.0 eV from a metal with trapped electrons, 0.2 ± 0.1 from a hydride's metal and 0.1 ± 0.2 from an O beside a vacancy. Beside a charged defect that was alone, with no free carriers, the shifts would be roughly 0.2 eV higher for each positive charge and lower for each negative one, which can be 100% of them, and that isn't added. The few drawn atoms leave the zero of the shifts with a hole unsure by about 0.04 eV, or 8% of a shift of 0.5 eV. In five defects' cells, a cutoff of 600 eV or four k-points moved r²SCAN's shifts by at most 0.01 eV, or 2% of their mean size. Between gases, such shifts were within about 5% of those of PySCF with all electrons, though each metal had only two or three gases. No larger cell was tried, and no second code has repeated a film.", "lab_check": "Against hydroxyls' measured O 1s shifts in eight crystalline hydroxides and oxyhydroxides, r²SCAN's were 14% (0.16 eV) off on average, mostly too small, which passes our bar of 25%. LAK's and HSE06's were 12% off. In amorphous InGaZnO₄, ZnGa₂O₄ and ZnAl₂O₄, seven separations of O 1s from a metal's line, less the same in that metal's own oxide, were 92% (0.23 eV) off in r²SCAN, which misses that bar, though the sources themselves scatter by 0.1 to 0.3 eV. The shifts of metal–metal bonds in GaSe and InSe had the right sign and were 33% too small, but are too few for a test. No shift at a vacancy or a hydride was checked.", "series": "XPS shifts: single H atoms in oxygen vacancies in amorphous In–Zn oxide (In:Zn = 1:1)", "cell": {"name": "cell 7, site 151, from a later search", "atoms_with_no_defect": "In36 Zn36 O90", "side_Å": 12.81, "film's_density_g/cm³": 6.32}, "charge": "−1", "hydrogen_is": "H on metal", "metals_about_the_vacant_site_in_the_perfect_film": "InZn3", "atoms_within_4_Å_of_the_defect_or_described_below,_by_their_numbers_in_this_cell,_xyz_in_Å": "the vacant site: 0.66 -0.98 -1.65; H 161: 0.00 0.00 0.00; Zn 59: 0.72 1.33 -0.45; In 23: 1.73 -1.58 -0.63; Zn 46: -1.25 -1.32 -1.68; Zn 47: 0.84 -2.63 -2.87; In 15: -1.07 -1.05 1.55; O 155: -2.44 -0.59 -0.13; O 143: 2.22 -0.48 1.10; O 84: -1.23 0.29 -2.75; Zn 67: -2.12 1.40 0.04; O 159: -1.45 1.05 1.97; O 142: -0.76 2.56 -0.75; O 76: 3.49 -0.55 -1.56; O 105: -0.10 -2.77 0.79; Zn 68: 1.65 -0.16 2.84; Zn 41: 3.42 -1.10 -3.44; O 148: 2.30 2.28 -0.60; O 158: 0.80 -4.31 -1.73; O 107: 0.08 -2.59 -4.60; O 137: -2.04 -3.07 -1.69; O 104: 1.26 2.07 -3.20; O 150: 2.71 -2.90 -3.76; O 101: 3.32 -3.04 -0.54; O 122: 0.26 -1.55 3.25; O 140: 1.77 1.95 2.83; In 31: -0.88 -4.36 -0.48; In 26: -0.84 2.38 -2.98; In 8: -0.34 2.86 2.68", "about_this_form": ["In r²SCAN this form's highest filled level lies over the conduction edge or within 0.3 eV of it, so in a larger cell the band may take its electrons.", "Its H is bonded as at charge +1, and metals nearby trap the two further electrons. Except in Ga-rich films with no In, such forms nearly always lie over their site's form at +1 in HSE06, even with the Fermi level at the conduction edge."], "atoms": [{"line": "O 1s of atom 105", "is": "the most changed O within 4 Å", "neighbours_(and_how_many_O_each_metal_has)": "Zn at 1.97 Å (4 O), In at 2.11 Å (5 O), In at 2.18 Å (6 O), In at 2.61 Å (4 O)", "from_the_defect_Å": 2.88, "in_the_perfect_film": "Zn at 2.04 Å (4 O), In at 2.10 Å (5 O), In at 2.25 Å (6 O), In at 2.28 Å (5 O)", "moved_from_there_Å": 0.19, "initial-state_shift_in_r²SCAN_eV": -0.01, "of_which_the_change_from_the_perfect_film_eV": -0.46, "shift_with_the_hole_eV": {"r²SCAN": -0.2, "LAK": -0.21, "HSE06": -0.24}}, {"line": "Zn 2p of atom 59", "is": "the nearest metal to an H on metal", "neighbours": "O at 1.85 and 1.94 Å; H at 1.58 Å; nearest metal Zn at 2.88 Å", "from_the_defect_Å": 1.58, "in_the_perfect_film": "O at 1.95, 1.99, 2.01 and 2.10 Å; nearest metal In at 2.92 Å", "moved_from_there_Å": 1.04, "initial-state_shift_in_r²SCAN_eV": 1.11, "of_which_the_change_from_the_perfect_film_eV": 0.96, "shift_with_the_hole_eV": {"r²SCAN": 0.62, "LAK": 0.61, "HSE06": 0.58}}, {"line": "In 3d of atom 23", "is": "a metal with a share of the trapped electrons", "neighbours": "O at 2.10, 2.16, 2.24 and 2.61 Å; H at 2.42 Å; nearest metal Zn at 2.63 Å", "from_the_defect_Å": 1.6, "in_the_perfect_film": "O at 2.04, 2.05, 2.06, 2.28 and 2.33 Å; nearest metal Zn at 3.05 Å", "moved_from_there_Å": 0.49, "s_electrons_gained_in_r²SCAN": 0.12, "initial-state_shift_in_r²SCAN_eV": 0.0, "of_which_the_change_from_the_perfect_film_eV": 0.05, "shift_with_the_hole_eV": {"r²SCAN": -0.61, "LAK": -0.62, "HSE06": -0.67}}, {"line": "Zn 2p of atom 47", "is": "a metal with a share of the trapped electrons", "neighbours": "O at 1.89, 2.02 and 2.09 Å; nearest metal In at 2.63 Å", "from_the_defect_Å": 2.06, "in_the_perfect_film": "O at 1.88, 1.97, 2.03 and 2.10 Å; nearest metal Zn at 2.89 Å", "moved_from_there_Å": 0.11, "s_electrons_gained_in_r²SCAN": 0.07, "initial-state_shift_in_r²SCAN_eV": 0.47, "of_which_the_change_from_the_perfect_film_eV": 0.41, "shift_with_the_hole_eV": {"r²SCAN": -0.3, "LAK": -0.39, "HSE06": -0.36}}], "other_atoms_within_4_Å": {"columns": "the atom (and its neighbours), its distance from the defect in Å, its initial-state shift in r²SCAN, and the change in that from the perfect film, in eV", "rows": ["Zn 46 (3 O, was 4 O) 1.94 0.65 0.63", "In 15 (5 O and 1 H, was 5 O) 2.15 0.21 -0.17", "O 155 (In2Zn2) 2.51 0.27 -0.15", "O 143 (InZn2) 2.52 -0.40 -0.36", "O 84 (InZn2) 2.53 -0.36 0.14", "Zn 67 (4 O) 2.54 -0.02 0.07", "O 159 (In3Zn) 2.67 0.21 -0.14", "O 142 (In2Zn2) 2.77 -0.09 0.13", "O 76 (In2Zn2) 2.86 -0.29 -0.03", "Zn 68 (4 O) 3.29 0.29 -0.01", "Zn 41 (4 O) 3.29 -0.01 -0.01", "O 148 (InZn3) 3.29 -0.04 0.26", "O 158 (InZn2) 3.33 -0.69 -0.33", "O 107 (InZn2) 3.41 -0.59 -0.12", "O 137 (In2Zn) 3.41 -0.64 0.00", "O 104 (In2Zn, was In2Zn2) 3.47 -0.21 -0.34", "O 150 (Zn4) 3.51 -0.15 -0.09", "O 101 (In2Zn2) 3.54 -0.01 -0.33", "O 122 (In2Zn2) 3.61 0.21 -0.01", "O 140 (In3Zn) 3.87 0.50 0.07", "In 31 (6 O) 3.89 -0.47 -0.09", "In 26 (5 O) 3.91 -0.23 -0.22", "In 8 (5 O) 3.93 0.57 0.10"]}, "initial-state_shifts_in_r²SCAN_of_the_cell's_89_O": {"mean_change_from_the_perfect_film_of_the_16_within_4_Å_eV": -0.11, "greatest_eV": {"here": 0.75, "at_the_same_sites_in_the_perfect_film": 0.75}, "number_over_+0.8_eV": {"here": 0, "at_the_same_sites_in_the_perfect_film": 0}}, "rough_addition_to_the_shifts_beside_the_defect_if_it_were_alone,_with_no_background_or_free_carriers,_as_a_point_charge_in_the_film's_calculated_static_permittivity_eV": -0.18, "mean_seconds_for_one_hole_on_16_vCPUs,_with_the_last_two_starting_from_r²SCAN's_orbitals": {"the start in PBEsol": 242, "r²SCAN": 523, "LAK": 532, "HSE06": 2184}, "run_times": ["r²SCAN ground state, with core levels and field gradients, in VASP, 2 runs (162 atoms): 746 to 774 s each on 16 vCPUs (AMD EPYC).", "single points with a core hole in r²SCAN, then LAK, then HSE06, in VASP, 4 runs (162 atoms): 3,315 to 3,669 s each on 16 vCPUs (AMD EPYC, Intel Xeon).", "LAK ground state, with core levels and field gradients, in VASP (162 atoms): 469 s on 16 vCPUs (Intel Xeon).", "HSE06 ground state, with core levels and field gradients, in VASP (162 atoms): 3,136 s on 16 vCPUs (AMD EPYC)."]}